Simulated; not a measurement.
{"formula": "Rb3NaNp3S8", "space_group": "R-3m", "property": "a calculation that gave no result", "of": {"calculation": "an absorption spectrum", "settings": {"gap": "HSE06", "wavelength": 589, "thickness": 500}}, "method": {"name": "an absorption spectrum, for the crystal as relaxed in r²SCAN+rVV10", "program": "dft"}, "notes": ["The remaining notes are on the crystal's structure and ground state.", "A partly filled 5f shell has several states in r²SCAN, and a calculation can end in one that is up to 0.1 eV per atom above the lowest, with another gap and another ranking of the magnetic orders.", "The ground state's moments on neptunium are the spins alone, without the orbital moments that spin–orbit coupling brings. The real moments on neptunium, and their order, may be quite different, or they may vanish.", "With moments on an open 5f shell, the gap in r²SCAN+rVV10 was typically one to two thirds of HSE06's in our tests, both without spin–orbit coupling, which may narrow them.", "With spin–orbit coupling a gap in r²SCAN+rVV10 is usually too narrow, so it needn't be nearer the real one than the gap without.", "r²SCAN+rVV10 can choose the wrong magnetic order, or give one to a crystal that really has none."], "structure": {"cell": {"a": 8.116, "c": 22.726}, "sites": [["Rb", "9d", 0.5, 0, 0.5], ["Na", "3a", 0, 0, 0], ["Np", "9e", 0.5, 0, 0], ["S", "6c", 0, 0, 0.2677], ["S", "18h", 0.1559, 0.8441, 0.6038]], "relaxed_in": "r²SCAN+rVV10", "starting_structure": "a calculated one from the Alexandria database"}, "ground_state": {"method": "r²SCAN+rVV10", "program": "dft", "energy_above_hull_meV_per_atom": 52, "magnetic_order": "antiferromagnetic"}, "notes_on_the_results": {"notes": ["The electrons settled in another state when the spectrum was calculated."]}, "run_times": {"this_calculation": ["r²SCAN+rVV10 single point with independent-particle optics, with its SCF unconverged, 2 runs (30 atoms, 48 k-points, spin-polarised): 16 min (1 k-point for the optics, 119 empty bands) and 18 min (224 empty bands) on 16 vCPUs (Intel Xeon).", "r²SCAN+rVV10 single point with independent-particle optics (30 atoms, 48 k-points, 1 k-point for the optics, 119 empty bands, spin-polarised): 7.1 min on 32 vCPUs (AMD EPYC).", "Together these used 13 vCPU-hours."]}}